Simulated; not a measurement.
{"formula": "Li5RhO4", "space_group": "P2/m", "property": "spin–orbit splittings at the band edges", "method": {"name": "r²SCAN with spin–orbit coupling", "program": "dft", "known_error": "In our tests on 11 semiconductors with no atom heavier than tellurium, r²SCAN's split-off energies were typically 5% under the measured ones (in Carrier and Wei, arXiv:cond-mat/0403409), while its gaps are usually too narrow, and its spin splittings have had only one test against measurement (Sakano et al., arXiv:1205.3005)."}, "notes": ["The bands, and so the gap, were made self-consistent with spin–orbit coupling, with no atom moved.", "The crystal has an inversion, which with time reversal keeps every level twofold, so no band's spins are split.", "Coordinates of k are in the reciprocal axes of the conventional cell.", "The remaining notes are on the crystal's structure and ground state.", "In our tests on compounds of Rh, Ir, Pd, Pt or Au with oxygen or a halogen, the gap in r²SCAN was typically 30 to 50% narrower than HSE06's, which may itself be too wide."], "structure": {"cell": {"a": 4.956, "b": 3.153, "c": 5.341, "beta": 90.69}, "sites": [["Li", "1a", 0, 0, 0], ["Li", "2m", 0.3659, 0, 0.6766], ["Li", "2n", 0.3403, 0.5, 0.1562], ["Rh", "1f", 0, 0.5, 0.5], ["O", "2m", 0.2215, 0, 0.343], ["O", "2n", 0.2525, 0.5, 0.8205]], "relaxed_in": "r²SCAN", "starting_structure": "a calculated one from the Open Quantum Materials Database"}, "values": {"r²SCAN_gap_without_the_coupling_eV": 1.84, "r²SCAN_gap_with_the_coupling_eV": 1.84, "valence_top_at": "zone-boundary point k = (0.5, 0, −0.5)", "conduction_bottom_at": "zone-boundary point k = (0.5, 0, −0.5)", "valence_spin_splitting_meV": 0, "valence_spin_splitting_coefficient_α_eV_Å": 0, "conduction_spin_splitting_meV": 0, "conduction_spin_splitting_coefficient_α_eV_Å": 0}, "ground_state": {"method": "r²SCAN", "program": "dft", "energy_above_hull_meV_per_atom": 12, "magnetic_order": "none"}, "notes_on_the_results": {"notes": ["Without the coupling, neither edge is a threefold level that lies clear of the other bands, so no split-off energy is given."]}, "run_times": {"this_property": ["r²SCAN+SOC single point with band energies (10 atoms, 120 k-points, with a search for the band edges over many further k-points): 8 s on 16 vCPUs (Intel Xeon)."]}}